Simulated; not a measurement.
{"formula": "LiBeN", "space_group": "P2_1/c", "property": "point defect", "of": {"defect": "Gd on Li's site"}, "method": {"name": "r²SCAN supercell at one k-point, searched from several starting structures in PBEsol, corrected for its size, and set against HSE06's band edges, with the 4f electrons of Gd held in the core, as many as Gd³⁺ has, but put in the valence for a final correction to the energy", "program": "VASP 6.6.1, with our DFT code for the band edges and the permittivity, and pydefect 0.10.1 for the correction", "known_error": "This sort of defect wasn't checked systematically, but donors' levels deeper than 0.1 eV were 0.4 eV from measured ones on average, and anion vacancies' 0.6 eV; any level at which the 4f shell of Gd gains or loses an electron is missing, and so is any charge that needs one; formation energies were 0.5 eV off for Schottky and Frenkel pairs, nearly all in halides, and a like calculation of neutral oxygen vacancies was 0.8 eV off. The correction for Gd's 4f electrons hasn't been checked against measurement."}, "notes": ["Charges from +2 to 0 were calculated, in a supercell of 96 atoms whose images lie 9.8 Å apart. There, at one mean-value k-point, away from Γ, VASP relaxed eleven defect structures with PBEsol, and then, with r²SCAN, the best at each charge that the defect held. A relaxation stops, often at its first step in the second functional, once it is predicted to gain under 4 meV more in the first or 8 meV in the second, and that gain is counted. One that runs out of steps may have up to 50 meV left. The size correction (after Kumagai and Oba) uses a static permittivity of 7.2 to 10.4 by axis.", "Aligned by the mean electrostatic potential, HSE06's valence-band top lies 0.66 eV below r²SCAN's, and its conduction-band bottom 0.01 eV below r²SCAN's, whose gap is 3.25 eV with the supercell's settings. Unless it is said below, a deep level stays put while those edges move, so its depth changes by that edge's shift.", "The remaining notes are on the crystal's structure and ground state.", "The gap in r²SCAN is typically 20 to 30% too narrow, by our tests."], "caution": "Some of these results are doubtful; see the notes after them.", "structure": {"cell": {"a": 4.518, "b": 4.722, "c": 5.777, "beta": 125.09}, "sites": [["Li", "4e", 0.1763, 0.042, 0.4119], ["Be", "4e", 0.4189, 0.6073, 0.6071], ["N", "4e", 0.3482, 0.6958, 0.3001]], "relaxed_in": "r²SCAN", "starting_structure": "a measured one from the Crystallography Open Database"}, "values": {"host_band_gap_eV": 3.9, "stable_charges": [2, 1, 0], "further_charges_may_be_stable": true, "transition_levels": [{"charges": "+2/+1", "above_valence_band_eV": 2.76, "below_conduction_band_eV": 1.14}, {"charges": "+1/0", "above_valence_band_eV": 3.36, "below_conduction_band_eV": 0.54}], "formation_energy_with_fermi_level_at_valence_band_top_eV": {"+2": -2.41, "+1": 0.35, "0": 3.71}, "formation_energy_with_fermi_level_in_mid_gap_eV": 1.49, "growth_for_these_energies": {"favours_the_defect": "most", "chemical_potentials_from_elements_at_0_K_eV": {"Gd": -0.73, "Li": -0.02}, "in_equilibrium_with": ["solid Be₃N₂ from the Materials Project", "solid GdBe₁₃ from the Materials Project", "solid GdN from the Materials Project"]}, "unpaired_electrons_outside_4f_shells": {"+2": 0, "+1": 1, "0": null}, "capture_of_a_carrier": {"charge_before": 1, "captures": "hole", "zero_phonon_line_eV": 2.76, "relaxation_energy_eV": null, "mean_phonon_energy_meV": null, "huang_rhys_factor": null, "classical_barrier_to_nonradiative_capture_eV": null, "emission_peak_if_radiative_eV": null, "emission_width_at_300_K_eV": null}}, "ground_state": {"method": "r²SCAN", "program": "our DFT code", "energy_above_hull_meV_per_atom": 0, "magnetic_order": "none"}, "notes_on_the_results": {"notes": ["At a charge of +2, it has 4 N at 2.23 to 2.43 Å and 5 Be at 2.54 to 2.68 Å, where Li had 4 N at 2.07 to 2.21 Å, 5 Be at 2.29 to 2.65 Å and 2 Li at 2.37 to 2.52 Å (of which 2 Li are now 2.72 to 2.84 Å away), and lies 0.4 Å off the site. At a charge of +1, with one unpaired electron and 39% of the atoms' spin on one Gd, it has 5 N at 2.27 to 2.74 Å, 6 Be at 2.52 to 2.76 Å and 1 Li at 2.67 Å, where Li had 4 N at 2.07 to 2.21 Å, 6 Be at 2.29 to 2.86 Å and 3 Li at 2.37 to 2.86 Å (of which 2 Li are now 2.77 to 2.85 Å away), and lies 0.5 Å off the site. At a charge of 0, it has 6 N at 2.30 to 2.80 Å, 5 Be at 2.51 to 2.66 Å and 2 Li at 2.61 to 2.79 Å, where Li had 4 N at 2.07 to 2.21 Å, 5 Be at 2.29 to 2.65 Å and 2 Li at 2.37 to 2.52 Å (of which 1 Li is now 2.82 Å away and 1 Be is now 2.83 Å away), and lies 0.6 Å off the site.", "At a charge of +1 the defect can capture a hole from the valence-band top, which frees 2.76 eV. The energy that the atoms then give to phonons is too sensitive to the small forces that were left on the initial structure, so it isn't given, and nor is what follows from it. Any error in HSE06's gap passes into these energies. Transitions within Gd's own d or f shells weren't calculated.", "The 4f electrons of Gd are held in the core, so any band edge, level or trapping that they would bring is left out. But the competing phases have those electrons in the valence. So VASP repeated the finished supercell that way at charges of +2, +1 and 0, with the atoms held and seven more unpaired electrons, and likewise the ferromagnetic metal. That moved the formation energy by +0.24 eV at +2, +0.17 eV at +1 and +0.19 eV at 0, which the energies and levels here include. Each charge's spin and structure were chosen with the 4f electrons still in the core. Gd shares a pair of the defect's electrons at a charge of 0. Exchange with the 4f shell might unpair them and lower the energy, so the spin there isn't given. No run was made at a negative charge, since the search stops where PBEsol shows no level of the defect's own for more electrons, so such a state isn't ruled out.", "N₂ is taken as no richer than at 1000 K and 1 bar, and all else is at 0 K. With the Fermi level less than 1.21 eV above the valence-band top its energy is below zero, so it would form until it had pushed the Fermi level back.", "Only the nearest neighbours are listed, so longer bonds may be left out. HSE06 often makes so wide a gap too narrow, by a few tenths of an eV or, in the widest, by over 2 eV, so levels may lie further from one edge or both than is given, and one just inside the true gap may be missed. The edges' error also passes into the formation energies of charged states, and of those with a shallow or localised carrier.", "The remaining notes are on the crystal's structure and ground state.", "Only estimates put some other structures of this formula higher, so one may still be lower. They rest partly on a stored DFT result in our DFT code's r²SCAN+rVV10, shifted by a fit to the scale of our DFT code's r²SCAN, and partly on structures that a learned potential relaxed, and DFT didn't."]}, "run_times": {"this_property": ["Our DFT code, r²SCAN single point (12 atoms, 90 k-points): 7 s on 4 vCPUs (AMD EPYC).", "Our DFT code, HSE06 single point with band energies (12 atoms, 48 k-points, bands at 1 k-point): 16 s on 16 vCPUs (AMD EPYC).", "Our DFT code, r²SCAN single point with band energies (12 atoms, 180 k-points, bands at 4 k-points): 7 s on 4 vCPUs (AMD EPYC).", "Our DFT code, r²SCAN DFPT Γ-point phonons, permittivity and Born charges with their ground state (12 atoms, 90 k-points, further k-points of its own for the field's response): 19 s on 16 vCPUs (AMD EPYC).", "pydefect, finite-size charge corrections, 12 runs: 2 to 3 s each on 4 vCPUs, summing to 30 s.", "Its runs, timed or not, include those on the perfect crystal, and any on an element, but not those behind its hull of competing phases."]}}